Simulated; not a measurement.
{"material": "amorphous Al₄₈Ba₂₄Si₁₇Ca₁₁ oxide", "family": "silicate glasses and oxynitrides", "design": {"base": "Al", "second": "Si", "second_percent": 17, "third": "Ba", "third_percent": 24, "fourth": "Ca", "fourth_percent": 11, "nitrogen": 0}, "nominal_atomic_percent": {"Al": 19.92, "Ba": 9.96, "Ca": 4.56, "O": 58.51, "Si": 7.05}, "method": "One cell of this glass, which learned potentials quenched from the melt and DFT then relaxed. One cell's values scatter about the glass's. Springs kept the hot anions from pairing. So fast a quench leaves more disorder than a real glass has, and the composition may really crystallise or unmix. VASP then calculated the cells in r²SCAN+rVV10 at one k-point, without spin. A cell counts as relaxed if no force is over 0.15 eV/Å. A learned potential proposes how the ions follow a strain or a field, and directions in which it slides are pinned. That can leave one cell's modulus a fifth too high. The moduli are Voigt's averages, an upper bound. Neighbours are counted within 1.32 times the cation's usual distance to its three nearest anions, and their means are over the cations. The mean bond length averages each kind of bond's median. The formation energy is from the elements' crystals and molecules, whose runs had their own cutoff and k-meshes, with no correction. The electrons' responses are plain r²SCAN's. The spectrum is of independent electrons on a finer mesh, with the empty bands raised by HSE06's shift. Tauc's line is fitted where α is 30,000 to 200,000 per cm, and no gap is given where it ends well below the cells' lowest transitions. The index is at 633 nm, from ε∞ in a finite field, with that spectrum's dispersion.", "check_against_measurements": {"summary": "Against measurements on dense films and bulk glasses of oxides and oxynitrides, this method's mean error, and its root-mean-square error in a change, were: density 1% low and 5% (45 cases); Young's modulus 18% low and 21% (29 cases); index 1% high and 3% (34 cases); dielectric constant κ 3% low and 37% (76 cases); Tauc gap 13% low and 23% (31 cases, and 1 with no value). Over amorphous materials of all sorts, they were 1% high and 2% for 50 bond lengths, and 1% high and 13% for 53 coordination numbers. No formation energy or thermal conductivity was compared.", "properties": {"density": {"bar": "met", "least_change_taken_as_resolved": "12%"}, "Young's modulus": {"bar": "missed, with an error in a change of 21% (23% among films), against a bar of 11% and 64% for predicting no change", "least_change_taken_as_resolved": "26%"}, "refractive index": {"bar": "missed, with an error in a change of 4.1% among films, against a bar of 3.5% and 19% for predicting no change", "least_change_taken_as_resolved": "7%"}, "dielectric constant κ": {"bar": "missed, with an error in a change of 37% (45% among films), against a bar of 15% and 90% for predicting no change", "least_change_taken_as_resolved": "57%"}, "Tauc gap": {"bar": "missed, with an error in a change of 23%, against a bar of 9% and 39% for predicting no change", "least_change_taken_as_resolved": "26%"}, "mean bond length": {"bar": "missed, with an error in a change of 2.7% among films, against a bar of 2% and 22% for predicting no change", "least_change_taken_as_resolved": "4%"}, "mean coordination number": {"bar": "missed, with an error in a change of 13% (15% among films), against a bar of 10% and 69% for predicting no change", "least_change_taken_as_resolved": "17%"}}}, "atoms_in_the_cell": {"Al": 20, "Ba": 10, "Ca": 5, "O": 59, "Si": 7}, "density_g_per_cm3": 3.559, "youngs_modulus_gpa": 68.323, "mean_coordination": 5.048, "mean_bond_length_angstrom": 2.191, "formation_energy_ev_per_atom": -3.225, "bulk_modulus_gpa": 44.584, "shear_modulus_gpa": 27.448, "failures": [], "structure_from_the_learned_potential": {"cubic_cell_side_angstrom": 11.506, "positions_angstrom": {"Al": [[10.978, 2.599, 3.423], [8.122, 8.011, 9.152], [9.521, 0.937, 7.954], [8.325, 9.499, 0.471], [7.89, 6.054, 11.347], [3.882, 6.44, 2.676], [8.797, 0.785, 2.091], [1.919, 3.861, 1.79], [6.86, 1.648, 9.523], [0.534, 5.377, 7.938], [7.724, 9.986, 7.033], [6.449, 7.25, 1.528], [3.454, 7.895, 5.582], [11.374, 10.881, 2.801], [10.606, 3.262, 5.825], [0.57, 10.621, 9.134], [3.822, 5.925, 7.798], [5.338, 7.448, 9.976], [1.092, 3.615, 10.479], [2.981, 3.367, 8.066]], "Ba": [[3.79, 11.36, 8.02], [9.035, 4.346, 8.679], [1.178, 5.634, 4.589], [4.517, 4.049, 0.184], [10.697, 6.121, 1.203], [7.558, 5.053, 3.794], [3.422, 2.036, 4.517], [7.457, 1.581, 5.348], [3.058, 9.52, 2.186], [0.083, 11.357, 5.825]], "Ca": [[2.267, 6.822, 10.964], [7.516, 9.655, 3.475], [6.83, 7.208, 6.499], [1.923, 0.908, 0.131], [10.147, 0.831, 10.911]], "O": [[11.095, 4.736, 6.61], [0.348, 3.824, 2.554], [9.833, 8.645, 0.738], [8.876, 6.804, 10.139], [10.942, 9.925, 10.273], [9.629, 3.394, 4.311], [1.647, 4.756, 0.261], [6.158, 6.57, 11.336], [5.991, 0.229, 10.144], [1.896, 7.615, 6.31], [0.165, 7.075, 8.103], [8.803, 11.314, 6.828], [6.692, 3.781, 1.723], [0.302, 2.242, 11.159], [2.046, 11.087, 9.882], [1.371, 11.02, 3.634], [11.065, 0.419, 8.526], [2.258, 5.018, 7.599], [4.605, 4.298, 7.935], [0.39, 2.397, 4.956], [0.268, 10.592, 1.107], [8.521, 8.534, 7.562], [6.41, 10.289, 8.158], [6.662, 9.65, 5.638], [10.972, 7.114, 3.545], [2.851, 2.414, 1.537], [5.076, 0.335, 5.574], [5.14, 10.003, 3.568], [8.612, 7.827, 4.593], [3.892, 6.635, 9.4], [0.816, 8.122, 0.357], [7.096, 4.909, 6.947], [6.558, 7.289, 8.758], [5.63, 6.549, 2.895], [9.682, 2.352, 6.955], [6.964, 8.911, 1.393], [2.865, 2.042, 7.018], [8.064, 6.442, 1.535], [7.737, 9.472, 10.252], [8.58, 1.396, 9.35], [10.981, 8.486, 5.835], [10.501, 0.984, 2.783], [0.115, 4.601, 9.421], [5.109, 9.187, 10.249], [3.98, 9.514, 5.932], [2.653, 3.125, 9.757], [5.533, 3.357, 5.558], [10.253, 9.756, 3.666], [8.761, 2.201, 1.056], [7.746, 0.347, 3.328], [8.485, 4.42, 11.277], [4.498, 6.771, 6.447], [6.634, 2.745, 10.858], [3.148, 7.46, 3.916], [8.833, 11.099, 0.835], [0.915, 9.635, 7.699], [6.427, 2.484, 8.003], [3.698, 7.165, 1.093], [3.019, 4.891, 2.763]], "Si": [[5.181, 10.302, 5.136], [7.638, 3.241, 0.558], [6.283, 10.19, 9.761], [5.935, 3.77, 7.058], [0.569, 8.2, 7.027], [10.169, 8.234, 4.384], [11.238, 9.29, 0.221]]}}, "structure_relaxed_by_dft": {"cubic_cell_side_angstrom": 11.493, "positions_angstrom": {"Al": [[10.948, 2.634, 3.413], [8.145, 7.979, 9.147], [9.51, 0.926, 7.939], [8.327, 9.484, 0.467], [7.889, 6.034, 11.349], [3.875, 6.43, 2.673], [8.787, 0.771, 2.097], [1.91, 3.877, 1.779], [6.827, 1.623, 9.497], [0.487, 5.393, 7.942], [7.756, 9.944, 7.006], [6.437, 7.24, 1.528], [3.465, 7.875, 5.579], [11.416, 10.937, 2.814], [10.546, 3.3, 5.818], [0.586, 10.641, 9.144], [3.782, 5.893, 7.772], [5.337, 7.409, 9.954], [1.062, 3.608, 10.461], [2.91, 3.337, 8.009]], "Ba": [[3.788, 11.338, 8.004], [8.975, 4.304, 8.684], [1.206, 5.595, 4.622], [4.479, 4.055, 0.101], [10.69, 6.131, 1.242], [7.479, 4.999, 3.789], [3.4, 1.982, 4.433], [7.433, 1.541, 5.353], [3.057, 9.493, 2.183], [0.173, 11.416, 5.85]], "Ca": [[2.255, 6.827, 10.938], [7.513, 9.61, 3.472], [6.834, 7.171, 6.511], [1.895, 0.904, 0.178], [10.114, 0.843, 10.896]], "O": [[11.004, 4.779, 6.617], [0.336, 3.856, 2.544], [9.837, 8.643, 0.758], [8.887, 6.781, 10.148], [10.951, 9.931, 10.279], [9.577, 3.4, 4.294], [1.641, 4.758, 0.244], [6.158, 6.553, 11.323], [5.983, 0.2, 10.135], [1.923, 7.604, 6.338], [0.189, 7.103, 8.139], [8.833, 11.274, 6.806], [6.62, 3.769, 1.705], [0.278, 2.245, 11.17], [2.06, 11.12, 9.889], [1.446, 11.156, 3.611], [11.056, 0.438, 8.531], [2.204, 5.005, 7.565], [4.542, 4.254, 7.88], [0.372, 2.472, 4.95], [0.294, 10.598, 1.128], [8.533, 8.49, 7.551], [6.445, 10.273, 8.132], [6.669, 9.626, 5.628], [11.058, 7.151, 3.565], [2.839, 2.431, 1.519], [5.074, 0.323, 5.556], [5.141, 9.957, 3.56], [8.671, 7.872, 4.58], [3.893, 6.584, 9.382], [0.846, 8.135, 0.385], [7.053, 4.872, 6.936], [6.575, 7.258, 8.753], [5.618, 6.567, 2.906], [9.659, 2.346, 6.942], [6.963, 8.895, 1.379], [2.787, 2.0, 6.962], [8.049, 6.422, 1.552], [7.742, 9.442, 10.237], [8.549, 1.383, 9.322], [11.015, 8.532, 5.86], [10.49, 1.013, 2.78], [0.07, 4.584, 9.407], [5.105, 9.149, 10.194], [3.992, 9.488, 5.938], [2.61, 3.13, 9.711], [5.506, 3.323, 5.518], [10.352, 9.793, 3.687], [8.707, 2.184, 1.068], [7.743, 0.312, 3.337], [8.453, 4.396, 11.277], [4.503, 6.739, 6.439], [6.606, 2.728, 10.822], [3.14, 7.448, 3.916], [8.832, 11.084, 0.829], [0.972, 9.658, 7.719], [6.37, 2.445, 7.979], [3.695, 7.137, 1.079], [3.009, 4.89, 2.762]], "Si": [[5.187, 10.272, 5.129], [7.588, 3.222, 0.556], [6.289, 10.155, 9.733], [5.886, 3.734, 7.029], [0.604, 8.22, 7.05], [10.234, 8.271, 4.393], [11.242, 9.295, 0.246]]}}, "run_times": ["melt and quench on the learned potential PET-MAD-S 1.6 (with VASP's single points, to correct its pressure), 6 runs (99 to 101 atoms): 3,459 to 3,649 s each on 4 vCPUs (Intel Xeon).", "r²SCAN+rVV10 relaxation in VASP, 6 runs (99 to 101 atoms): 248 to 755 s each on 16 vCPUs (AMD EPYC, Intel Xeon).", "r²SCAN response to a field in VASP, 4 runs (99 to 101 atoms): 1,194 to 1,779 s each on 16 vCPUs (AMD EPYC, Intel Xeon).", "r²SCAN+rVV10 force constants in VASP, 4 runs (99 to 101 atoms): 480 to 878 s each on 16 vCPUs (AMD EPYC, Intel Xeon).", "r²SCAN+rVV10 elastic constants in VASP, 6 runs (99 to 101 atoms): 699 to 1,155 s each on 16 vCPUs (AMD EPYC, Intel Xeon).", "HSE06 levels in VASP, 4 runs (99 to 101 atoms): 233 to 326 s each on 16 vCPUs (AMD EPYC, Intel Xeon).", "r²SCAN optical spectrum in VASP, 4 runs (99 to 101 atoms): 517 to 792 s each on 16 vCPUs (AMD EPYC, Intel Xeon)."]}